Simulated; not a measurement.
{"formula": "ZrPtGe", "space_group": "F-43m", "property": "refractive index and optical absorption", "method": {"name": "r²SCAN by independent particles, moved to HSE06's gap, without excitons, local fields, phonons or spin–orbit coupling", "program": "dft", "known_error": "In our tests on 54 crystals with direct gaps over 1.2 eV, it missed the refractive index measured below the gap by 3% on average, while Abbe numbers were about a quarter too high, and absorption near the edge was often only half the measured."}, "notes": ["The onsets share the error of HSE06's gap. In our tests on nine compounds of Pd, Pt or Ir without moments, none an oxide, fluoride or chloride, HSE06 missed the measured gap by 0.3 eV on average, either way.", "The remaining notes are on the crystal's structure and ground state.", "In an intermetallic compound, boride, carbide or silicide of a transition metal, the gap in r²SCAN can be too wide as well as too narrow.", "With spin–orbit coupling a gap in r²SCAN is usually too narrow, so it needn't be nearer the real one than the gap without."], "caution": "Some of these results are doubtful; see the notes after them.", "values": {"refractive_index_at_long_wavelengths": 3.86, "electronic_permittivity": 14.9, "refractive_index_at_589_nm": 4.68, "abbe_number": null, "onset_of_direct_absorption_at_1_per_μm_eV": 2.46, "onset_above_band_gap_eV": 0.89, "onset_of_direct_absorption_at_10_per_μm_eV": 2.55, "direct_absorption_at_589_nm_per_μm": 0, "efficiency_of_an_ideal_solar_cell_0.5_μm_thick_by_direct_absorption_percent": 7.5}, "structure": {"cell": {"a": 6.17}, "sites": [["Zr", "4a", 0, 0, 0], ["Pt", "4c", 0.25, 0.25, 0.25], ["Ge", "4b", 0.5, 0.5, 0.5]], "relaxed_in": "r²SCAN", "starting_structure": "a calculated one from the Alexandria database"}, "ground_state": {"method": "r²SCAN", "program": "dft", "energy_above_hull_meV_per_atom": 0, "magnetic_order": "none"}, "notes_on_the_results": {"notes": ["Every transition is moved up by 0.31 eV, which makes the least direct gap 2.46 eV, as in HSE06. The band gap in HSE06 is 1.57 eV, and without phonons nothing is absorbed between the two.", "The transition across r²SCAN's least direct gap, at X, is allowed: its Kane energy 2|p|²/m is 1.03 eV, as a mean over polarisations. That is summed over the 2 transitions within about 0.03 eV of the lowest.", "Up to 9 eV, the mean ε₂, smoothed by 0.1 eV, has peaks of 38 at 3.1 eV, 15 at 5.0 eV and 12 at 6.7 eV.", "The index rises by 1.5707 from 656 to 486 nm, for an Abbe number of 2.3, which doesn't count, since the crystal absorbs at or near those wavelengths.", "Sunlight (AM1.5G) offers 26.4 mA/cm² above the band gap of 1.57 eV, of which a film 500 nm thick on a mirror, with no reflection at its front, absorbs 6.6 by direct transitions. With only the radiative loss of a perfect absorber with that gap, a film's efficiency would be 7.5%. With so indirect a gap a real film also absorbs with a phonon's help, as silicon does, and could be far more efficient.", "Spin–orbit coupling, which is left out, narrows the band gap by 0.14 eV, but hardly changes the least direct one."]}, "run_times": {"this_property": ["HSE06 single point (3 atoms, 6×6×6 k-mesh): 9 s on 16 vCPUs (AMD EPYC).", "r²SCAN single point with independent-particle optics (3 atoms, 7×7×7 k-mesh, 45 bands, k·p interpolation between the k-points): 19 s on 4 vCPUs (AMD EPYC).", "r²SCAN single point with independent-particle optics (3 atoms, 7×7×7 k-mesh, 1 k-point for the optics, 16 empty bands): 6 s on 4 vCPUs (AMD EPYC).", "Together these used 4.1 vCPU-minutes."]}}